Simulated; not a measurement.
{"formula": "Cs3Sb2I6Cl3", "space_group": "P-3m1", "property": "Mössbauer parameters", "of": {"nucleus": "121Sb"}, "method": {"name": "r²SCAN+rVV10", "program": "dft", "known_error": "In our tests its isomer shifts missed 16 measured ones by 0.5 mm/s on average, and its quadrupole couplings missed 83 measured ones of various elements, three of them Sb's, by 10% in the median."}, "notes": ["The parameters are for atoms at rest. Velocities are for the γ ray of 37.13 keV. The coupling is eQVzz, for the ground level's tabulated quadrupole moment Q of −543 mb (Stone, IAEA, INDC(NDS)-0833, 2021).", "The isomer shift is against InSb, from the density at the nucleus by a straight line that is fitted to the measured shifts of 16 sites. In our tests that line put InSb itself at +0.47 mm/s, and not at zero. How well it ranks similar crystals hasn't been tested.", "Spin–orbit coupling is left out, which can move the gradients at and beside Sb and I. In our tests it moved some heavy elements' by next to nothing, and Bi's in Bi₂Se₃ by over half.", "The remaining notes are on the crystal's structure and ground state.", "The gap of a halide in r²SCAN+rVV10 is typically 25 to 35% too narrow, by our tests.", "With spin–orbit coupling a gap in r²SCAN+rVV10 is usually too narrow, so it needn't be nearer the real one than the gap without."], "values": {"sites": {"Sb": {"isomer_shift_mm_per_s": -8.23, "quadrupole_coupling_mm_per_s": 2.01, "Vzz_1e21_V_per_m2": -4.59, "asymmetry": 0, "Vzz_axis": "along c"}}}, "structure": {"cell": {"a": 8.158, "c": 9.815}, "sites": [["Cs", "1a", 0, 0, 0], ["Cs", "2d", "1/3", "2/3", 0.3024], ["Sb", "2d", "1/3", "2/3", 0.8351], ["I", "6i", 0.1655, 0.8345, 0.6712], ["Cl", "3e", 0.5, 0, 0]], "relaxed_in": "r²SCAN+rVV10", "starting_structure": "a calculated one, made by putting other elements into a structure from the Materials Project or the Crystallography Open Database and relaxing it with the learned potential PET-OMat"}, "ground_state": {"method": "r²SCAN+rVV10", "program": "dft", "energy_above_hull_meV_per_atom": 16, "magnetic_order": "none"}, "notes_on_the_results": {"notes": ["By Löwdin's projections, Sb's valence shell holds 1.93 s and 2.29 p electrons, of which the p orbital along the axis of Vzz holds 0.79 electrons, and the two across it 0.75 each on average. These counts move charge from anions to cations, so they compare only between sites with like neighbours, and to about 0.03 electron. In our tests an imbalance of under 0.2 electron followed the gradient poorly. In a few test crystals an s electron was worth about −19 mm/s of shift, and a p electron +1."]}, "run_times": {"this_property": ["r²SCAN+rVV10 single point with electric field gradients (14 atoms, 100 k-points): 57 s on 4 vCPUs (Intel Xeon).", "r²SCAN+rVV10 single point (14 atoms, 100 k-points): 42 s on 4 vCPUs (Intel Xeon).", "Together these used 6.6 vCPU-minutes."]}}